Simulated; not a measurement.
{"formula": "La12Cu10O31", "space_group": "C2", "property": "magnetic ground state among collinear orders", "method": {"name": "r²SCAN", "program": "dft", "known_error": "On oxides and halides that come out as metals without a U in our tests, it told rightly whether a magnet has a net moment or is an antiferromagnet in 25 of 44, and gave moments to 32 of 38 that have no magnetic order. Its competing phases and elements may have used any of our builds. Put on one zero, their energies agreed within 0.13 meV per atom in nine of ten, but about one magnetic run in fifty ended in another state."}, "notes": ["The moments are spins alone, and a site's is that within a sphere whose radius is about 0.4 of its atom's shortest bond.", "A label such as Cu1 counts that element's sites, in the structure's order.", "The polarisation is averaged over about 0.1 eV.", "Without a U, r²SCAN can turn an insulating oxide or halide with moments into a metal.", "r²SCAN can give a metal moments that are too large, or that the real one lacks, and can choose the wrong order."], "caution": "Some of these results are doubtful; see the notes after them.", "structure": {"cell": {"a": 6.703, "b": 11.43, "c": 19.933, "beta": 81.99}, "sites": [["La", "4c", -0.0514, 0.0043, 0.1332], ["La", "4c", -0.0514, 0.3367, 0.1333], ["La", "4c", -0.0515, 0.6707, 0.1301], ["La", "4c", 0.1513, 0.68, 0.6336], ["La", "4c", -0.138, 1, 0.4209], ["La", "4c", -0.1531, 0.3477, 0.418], ["Cu", "2a", 0, 0.1707, 0], ["Cu", "2b", -0.5, 0.1845, 0.5], ["Cu", "4c", 0.1183, 0.1701, 0.7333], ["Cu", "4c", 0.3518, 0.9158, 0.7344], ["Cu", "4c", 0.3466, 0.4311, 0.734], ["Cu", "4c", 0.25, 0.9206, 0], ["O", "2a", 0, 0.0006, 0], ["O", "2a", 0, 0.3406, 0], ["O", "2b", 0, -0.1566, 0.5], ["O", "4c", -0.1036, 0.3381, 0.263], ["O", "4c", -0.1055, 1.0037, 0.2626], ["O", "4c", 0.2749, 0.544, 0.5454], ["O", "4c", 0.0223, 0.1679, 0.3378], ["O", "4c", 0.2369, 0.5088, 0.8133], ["O", "4c", 0.3475, 0.1691, 0.5779], ["O", "4c", 0.2362, 0.832, 0.8116], ["O", "4c", 0.1396, 0.8366, 0.0781], ["O", "4c", 0.1398, 0.5043, 0.0782], ["O", "4c", 0.0525, 0.8598, 0.3434], ["O", "4c", 0.1382, 0.1707, 0.0786], ["O", "4c", 0.252, 0.1712, 0.8106], ["O", "4c", 0.3308, 0.8283, 0.5604], ["O", "4c", 0.0343, 0.4975, 0.3374]], "relaxed_in": "r²SCAN", "starting_structure": "a calculated one from the Materials Project"}, "values": {"magnetic_order": "ferrimagnetic", "kind_of_order_is_decided_in_this_method": false, "net_moment_μB_per_formula_unit": 0.08, "magnetisation_T": 0.001, "site_moments_μB": {"Cu1": -0.5, "Cu6": 0.28, "O12": 0.03, "O11": 0.03, "O14": -0.06}, "spin_polarisation_at_fermi_level_percent": 21, "list_of_orders": [{"order": "spins opposed in all of the Cu1–Cu6 pairs at 3.31 Å and all of the Cu6–Cu6 pairs at 19.75 Å", "energy_meV_per_magnetic_atom": 0.0}, {"order": "the ground state's order (spins opposed in all of the Cu1–Cu6 pairs at 3.31 Å and none of the Cu6–Cu6 pairs at 19.75 Å)", "energy_meV_per_magnetic_atom": 0}, {"order": "spins opposed in half of the Cu1–Cu6 pairs at 3.31 Å and all of the Cu6–Cu6 pairs at 19.75 Å", "energy_meV_per_magnetic_atom": 30}]}, "ground_state": {"method": "r²SCAN", "program": "dft", "energy_above_hull_meV_per_atom": 88}, "notes_on_the_results": {"notes": ["Another order lies about as low in the rougher runs, and the net moment is small, so the kind of order isn't decided.", "By their coarse meshes of k-points, the list's energies can be several meV off.", "The crystal's relaxation moved far from the starting structure.", "Spins are opposed in all of the Cu1–Cu6 pairs at 3.31 Å and in none of the Cu6–Cu6 pairs at 3.35 Å.", "This is the lowest state found from 22 collinear starts. The list's distances and energies, per magnetic atom, are from rougher runs with fewer k-points, on the structure relaxed from parallel spins. Some spins of a parallel start turned over by themselves, so there is no relaxed parallel state to compare with. The list leaves out further states, from +30 up. The atoms that count as magnetic here are 3/10 of the Cu."]}}